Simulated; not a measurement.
{"formula": "CaRh6Ge4", "space_group": "P-6m2", "property": "optical response and colour of a metal", "method": {"name": "r²SCAN", "program": "dft", "known_error": "In our tests on 21 metals, its reflectance near 633 nm missed the measured one by 4 percentage points in the median, but by 19 to 28 in copper, TiN and AuAl₂, and in an earlier test by 38 in VN."}, "notes": ["The spectrum is that of independent particles, without local fields or spin–orbit coupling. The free electrons' damping isn't calculated, but taken as 0.1 eV. The transitions between bands are smeared by 0.1 eV, and their lifetimes, which would smooth peaks and dips, are left out.", "A reflectance is a flat surface's at normal incidence, and the colour is that of its mirror reflection in daylight. They and ε are means over polarisations. The film is free-standing and has that mean ε, and the sunlight is AM1.5G. The sphere is far smaller than the wavelength, and a value for a range is a mean over photon energy.", "The lowest plasmon is taken as the first energy at which ε₁ rises through zero with an ε₂ under 2, or under 5 if that zero is sharp. The strongest peak of energy loss can lie far higher. Over 8 eV ε₁ often grazes zero, so the plasmon can be many eV wide, and another zero could have counted. Its energy hasn't been tested against measurement."], "values": {"unscreened_plasma_energy_of_free_electrons_eV": 3.2, "least_unscreened_plasma_energy_over_polarisations_eV": 3.05, "polarisation_of_plasmon_and_onset": "along c", "lowest_plasmon_eV": 18.45, "interband_onset_eV": null, "reflectance_percent": {"450 nm": 50, "550 nm": 52, "633 nm": 55, "650 nm": 55}, "permittivity_at_633_nm": {"ε1": 0.6, "ε2": 22}, "interband_ε2": {"0.5 eV": 41, "0.75 eV": 41, "1 eV": 40, "1.25 eV": 31, "1.5 eV": 25, "2 eV": 22, "3 eV": 14, "5 eV": 8.2}, "colour_CIELAB": {"L*": 78, "a*": 3, "b*": 3, "C*": 4}, "sunlight_absorbed_by_an_opaque_piece_percent": 44, "daylight_through_a_10_nm_film_percent": 25, "width_of_hyperbolic_range_eV": 0.0, "absorption_of_a_small_sphere_in_water_um2_per_um3": {"400 to 700 nm": 15, "700 to 1350 nm": 4.6}, "mean_interband_ε2_from_800_to_2500_nm": 36}, "structure": {"cell": {"a": 7.165, "c": 3.814}, "sites": [["Ca", "1a", 0, 0, 0], ["Rh", "3j", 0.5337, 0.4663, 0], ["Rh", "3k", 0.2001, 0.7999, 0.5], ["Ge", "1c", "1/3", "2/3", 0], ["Ge", "3k", 0.803, 0.197, 0.5]], "relaxed_in": "r²SCAN", "starting_structure": "a calculated one from the Open Quantum Materials Database"}, "ground_state": {"method": "r²SCAN", "program": "dft", "energy_above_hull_meV_per_atom": 0, "magnetic_order": "none"}, "notes_on_the_results": {"notes": ["The free electrons' plasma energy is 3.20 eV (3.0 across c and 3.5 along c). The plasmon is given for light polarised along c, where the crystal conducts best. That polarisation's ε₁ first rises through zero at 0.60 eV, but with an ε₂ of 25 that is too damped to count as a plasmon. The lowest zero that is sharp, or has little loss, is the plasmon at 18.45 eV.", "For light polarised along c, the ε₂ of the transitions between bands is already over 1 at 0.3 eV, the lowest energy that is looked at, so no onset is given. A clear window, in which it stays under 1 just above the plasmon, is looked for only where the plasmon lies under 5 eV.", "At 633 nm, by axis, ε is −2.5 + 22i across c and 6.8 + 23i along c. Depending on the polarisation, it reflects 57% across c and 52% along c, a contrast of 5 points.", "The absorption of a small sphere of it in water has no strong, clear peak between 0.5 and 5 eV, but rises to 53 μm² per μm³ by 5 eV. The sphere's plasmon needs ε₁ near −3.5 and a small ε₂.", "From 1.30 eV to 2.82 eV, ε₁ is negative for one polarisation and positive for another, and that is the widest of several such stretches. But to count as hyperbolic it has to be larger in size than ε₂ in both, and no such range is 0.05 eV wide. Within that stretch it comes nearest at 2.23 eV, where ε is −3.1 + 16i across c and 3.6 + 19i along c."]}, "run_times": {"this_property": ["r²SCAN single point with independent-particle optics (11 atoms, 432 k-points, 173 bands, k·p interpolation between the k-points): 2.4 min on 4 vCPUs (Intel Xeon)."]}}